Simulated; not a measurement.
{"formula": "C22H18Cr2HgO10", "space_group": "P-1", "property": "Bader charges", "method": {"name": "r²SCAN+rVV10, with Bader's analysis of the density", "program": "our DFT code", "known_error": "In our tests on over 100 crystals, our DFT code's and VASP's mean charges of an element differed by 0.01 e in the median, and by about 0.3 e at most, in perchlorates, where our DFT code's match a calculation with all the electrons."}, "notes": ["Sites are numbered by element in the order of the structure's list, and are given only where an element's atoms differ by 0.05 e or more.", "A Bader charge is not an oxidation state: in a salt it's usually smaller, and in an alloy it also counts how the atoms share the space.", "Our own script averages the atoms' charges, and gives any maximum of the density on a bond between two like atoms of a non-metal or metalloid to those atoms.", "The values leave out spin–orbit coupling.", "The remaining notes are on the crystal's structure and ground state.", "In a crystal of molecules, the gap in r²SCAN+rVV10 was typically 35 to 45% narrower than by G₀W₀ in our tests."], "structure": {"cell": {"a": 6.091, "b": 7.481, "c": 13.657, "alpha": 96.07, "beta": 98.97, "gamma": 113.2}, "sites": [["Cr", "2i", 0.1995, 0.1299, 0.8425], ["Hg", "1a", 0, 0, 0], ["H", "2i", 0.0207, 0.3096, 0.1593], ["H", "2i", -0.0147, 0.4875, 0.3737], ["H", "2i", 0.1806, 0.7595, 0.528], ["H", "2i", 0.2782, 0.1622, 0.2783], ["H", "2i", 0.2282, 0.4616, 0.4517], ["H", "2i", 0.2748, 0.5604, 0.3406], ["H", "2i", 0.446, 0.8611, 0.8255], ["H", "2i", 0.4797, 0.1048, 0.6913], ["H", "2i", 0.4628, 0.8329, 0.4873], ["C", "2i", -0.0266, 0.8712, 0.3898], ["C", "2i", 0.0517, 0.8019, 0.796], ["C", "2i", 0.0044, 0.748, 0.1407], ["C", "2i", 0.0789, 0.0107, 0.6823], ["C", "2i", 0.0843, 0.122, 0.2672], ["C", "2i", 0.1828, 0.555, 0.4034], ["C", "2i", 0.2989, 0.8892, 0.7858], ["C", "2i", 0.3168, 0.0175, 0.7159], ["C", "2i", 0.2646, 0.7597, 0.4631], ["C", "2i", 0.3889, 0.3754, 0.8232], ["C", "2i", 0.4428, 0.2053, 0.9564], ["O", "2i", 0.1261, 0.6619, 0.1409], ["O", "2i", 0.1755, 0.226, 0.5652], ["O", "2i", 0.2012, 0.884, 0.3991], ["O", "2i", 0.3861, 0.7425, 0.9787], ["O", "2i", 0.5069, 0.5315, 0.81]], "relaxed_in": "r²SCAN+rVV10", "starting_structure": "a measured one from the Crystallography Open Database"}, "values": {"mean_charges_e": {"Cr": 1.2, "Hg": 0.21, "H": 0.08, "C": 0.36, "O": -1.21}, "charges_of_unlike_sites_e": {"H1": 0.13, "H2": 0.01, "H3": 0.06, "H4": 0.11, "H5": 0.06, "H6": 0.02, "H7": 0.11, "H8": 0.13, "H9": 0.08, "C1": 1.67, "C2": -0.14, "C3": 0.84, "C4": -0.13, "C5": -0.13, "C6": -0.02, "C7": -0.13, "C8": -0.14, "C9": 0.41, "C10": 0.93, "C11": 0.85, "O1": -1.21, "O2": -1.23, "O3": -1.15, "O4": -1.22, "O5": -1.22}, "mean_basin_volumes_Å3": {"Cr": 8.5, "Hg": 30.0, "H": 6.1, "C": 9.3, "O": 17.6}}, "ground_state": {"method": "r²SCAN+rVV10", "program": "our DFT code", "energy_above_hull_meV_per_atom": 313, "magnetic_order": "none"}, "notes_on_the_results": {"notes": ["The basins leave out 3% of the cell, where the density is under 0.001 electrons per bohr³.", "The remaining notes are on the crystal's structure and ground state.", "Its volume ends 7% smaller than in the measured structure from which it began. The calculation leaves out thermal and zero-point expansion."]}, "run_times": {"this_property": ["Our DFT code, r²SCAN+rVV10 single point with Bader charges (53 atoms, 90 k-points): 49 s on 16 vCPUs (AMD EPYC)."]}}